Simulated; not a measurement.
{"fragment": "NbH2", "formula": "NbH2", "face": "NbSi₂(10-12)", "about": "Part of a network of reactions for the thermal atomic layer deposition of NbSi2 on itself. The slab was cut from the crystal at rev-vdW-DF2's lattice (a = 4.810, c = 6.607 Å), and is 7.6 Å thick, with its lowest 52% of atoms held and Si outermost. In rev-vdW-DF2 it had the lowest surface energy, by only 1 to 3%, of 24 endings of 6 low-index faces that aren't polar, each in its smallest cell, at chemical potentials midway between those of the film's equilibria with its two neighbouring solids. In rev-vdW-DF2's tests of this slab with Cl, CO and an adatom, a finer k-mesh than the energies' moved an energy of adsorption by up to 0.006 eV (0.5%), a wider cell (where the site was the same) by 0.01 eV (1.0%), and more held layers by 0.03 eV (2.5%), where the percentages are of those energies' mean size.", "method": "Plane-wave PAW DFT. rev-vdW-DF2 made the structures and vibrations, from starts that learned potentials proposed, and r²SCAN+rVV10, optB88-vdW and RPBE are single points on those structures. optB88-vdW is close kin to rev-vdW-DF2, so their agreement shows little, and RPBE has no dispersion, so it binds large fragments too weakly. A star marks what is adsorbed. Each fragment is alone in its cell on a clean face, where a film that grows is crowded and rough. Energies are electronic, with no zero-point energy unless they say so. The slab is Nb27Si60, with its lowest 45 atoms held, in a cell of 1.53 nm² by 22.5 Å, with a dipole correction. Its k-mesh is 2×2 shifted for structures and 3×3 shifted for energies, which are extrapolated from a Gaussian smearing of 0.2 eV. Each energy had a search for lower electronic states. rev-vdW-DF2's also tested for a magnet, and the other methods have spin only where it found one. Free molecules and solids were relaxed in rev-vdW-DF2 too, in cells and meshes of their own, and each method has one cutoff for them and the slab. Atoms count as bonded within 1.22 times the sum of their covalent radii plus 0.1 Å, and hollows of different stacking aren't told apart. Wavenumbers are with the slab held still, so by the reduced mass the stretch of a bond to one of its atoms is too low, by up to about half where that atom is much the lighter.", "search": "The learned potential PET-MAD relaxed 32 starts, which were made by docking it at random sites. It then tried 16 changes to the lowest. Another learned potential relaxed 96 more starts. DFT relaxed 4 of the proposed structures.", "known_errors": ["Against 9 binding energies of H, O and small molecules on Ru, Rh and Ir, derived from measurements, the mean absolute error was 0.33 eV (29% of the mean size) in rev-vdW-DF2, 0.49 (43%) in r²SCAN+rVV10, 0.33 (29%) in optB88-vdW and 0.29 (25%) in RPBE. In rev-vdW-DF2, all of them were too strong. RPBE's error is mostly that of NH₃ and two alkanes, which it binds too weakly or not at all. In rev-vdW-DF2, 7 differences between them of over 0.2 eV (0.61 on average) were 25% off, and 100% had the right sign. So rev-vdW-DF2 missed our pass mark (0.2 eV and 25%, with differences under 50% off and 85% right in sign). Trends between faces are barely tested. No measured case had a halogen, a precursor or a large ligand, or was on Mo or a compound.", "In all 26 whole reactions that were checked against tabulated enthalpies (of metal halides, carbonyls and RuO₄), all four methods put the way from the gaseous precursor to the film too far uphill, by a mean 1.6 to 1.9 eV a molecule (47% to 57% of the mean size). Their spread doesn't show this error, and how it's shared among the steps is unknown.", "A random 75 early fragments were searched again, about three times as hard and from another seed. In rev-vdW-DF2 that found a state over 0.1 eV lower (3% of a mean formation energy) in 6 of them, by at most 0.8 eV. The larger ones among them had had about 50 to 65 starts on PET-MAD, where later ones have 112."], "first_starts_that_became_something_else_on_PET-MAD": {"NbH* + H*": 2}, "formation_energy_eV": {"reaction": "Nb(solid) + H2(g) → NbH2*", "rev-vdW-DF2": -0.56, "r²SCAN+rVV10": -0.74, "optB88-vdW": -0.52, "RPBE": -0.32, "range": "0.42 eV, 79% of their mean size (0.22 eV without RPBE)", "signs": "agree"}, "in_rev-vdW-DF2": {"bonded": "Nb to 3 Nb and 3 Si; H to 2 Nb; H to 1 Nb", "bonds_to_the_slab_Å": {"Nb1–Si(s)": [2.52, 2.53, 2.67], "Nb1–Nb(s)": [2.71, 2.86, 3.2], "H2–Nb(s)": [1.96, 2.17], "H3–Nb(s)": [1.97]}, "own_bonds_Å": {"Nb1–H2": 2.11, "Nb1–H3": 1.92}, "bader_charge_e": -0.15, "bader_charges_e": {"Nb1": 0.83, "H2": -0.51, "H3": -0.47}, "work_function_eV": {"clean": 4.98, "with_it": 4.67}, "d_band_centre_of_the_bonded_atoms_when_clean_eV": 0.61, "largest_move_of_a_slab_atom_Å": 1.43, "wavenumbers_cm-1": "132 170 199 536 609 849 1090 1200 1237", "poses_and_their_eV_above_it_on_the_structures_mesh": [["Nb to 3 Nb and 3 Si; H to 2 Nb; H to 1 Nb", 0.0], ["Nb to 2 Nb and 5 Si; H to 1 Nb; H to 1 Si", 0.23]], "structure_Å": "Nb1 0.00 0.00 0.37; H2 -0.39 2.01 -0.14; H3 1.70 -0.50 1.12; Si(s) 0.31 -0.66 -2.05; Nb(s) -2.08 -1.82 -1.23; Nb(s) 1.20 1.80 -1.26; Nb(s) 2.46 -1.07 -0.61; Si(s) -2.60 0.40 -0.07; Si(s) 0.11 -2.50 0.09; Nb(s) -1.86 2.87 -1.49"}, "notes_on_the_results": {"doubts": ["It moves an atom of the slab by 1.43 Å, so it doesn't simply lie on the face as that was cut."]}, "run_times": ["a search for a fragment's poses with the learned potential PET-MAD (90 atoms): 176 s on 16 vCPUs (AMD EPYC).", "relaxations with a learned potential, and not DFT (90 atoms): 17 s on one shared H100.", "rev-vdW-DF2 relaxation of a slab, 5 runs (87 to 90 atoms): 33 to 362 s each on 16 vCPUs (AMD EPYC, Intel Xeon).", "rev-vdW-DF2 single point on a slab, with a search for lower electronic states, 3 runs (87 to 90 atoms): 16 to 215 s each on 16 vCPUs (AMD EPYC).", "r²SCAN+rVV10 single point on a slab, with a search for lower electronic states, 2 runs (87 to 90 atoms): 126 to 307 s each on 16 vCPUs (AMD EPYC, Intel Xeon).", "optB88-vdW single point on a slab, with a search for lower electronic states, 2 runs (87 to 90 atoms): 36 to 97 s each on 16 vCPUs (AMD EPYC, Intel Xeon).", "RPBE single point on a slab, with a search for lower electronic states, 2 runs (87 to 90 atoms): 31 to 35 s each on 16 vCPUs (AMD EPYC).", "rev-vdW-DF2 force constants of an adsorbate by finite differences in the DFT code (90 atoms): 303 s on 16 vCPUs (Intel Xeon)."]}